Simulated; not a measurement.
{"material": "amorphous SiO₂/largely crystalline HfO₂ with an oxide layer of 50% Ge and 50% Sr, at 3.6×10¹⁴ cations/cm²", "family": "thinner and thicker dipole layers between amorphous silica and largely crystalline hafnia", "design": {"dopant": "Sr", "codopant": "Ge", "share": 50, "cations": 4}, "added_cations_1e14_per_cm2": {"Ge": 1.81, "Sr": 1.81}, "method": "Learned potentials made this structure. NEP89 quenched the two films, and PET-MAD relaxed them, and then, with every mass set to 25 u, melted the middle of the stack at 5000 K, held it at 3200 K for 4.5 ps, cooled it to 1400 K in 9 ps and then to 100 K, and relaxed it. r²SCAN at 500 eV (PAW, Γ point, dipole correction) then relaxed it for up to 12 steps, towards 0.12 eV/Å. Atoms tagged 0 stayed where the potentials put them, and those tagged 2 moved as one body. The undoped stacks' and crystalline oxides' values were calculated beforehand in the DFT code, with the same PAW files. A threshold shift is the vacuum step of a blank, which is the same stack with a layer of HfO₂, less this stack's. The blank's layer has as many cations as this one. What HSE06 adds to the blank is taken from a blank with eight. No cell was tested for whether bonds still join the silica to the hafnia.", "check_against_measurements": "At this dose the method failed its check. With La, Al and Y, mean shifts from the blank were 0.165 V off, where predicting no shift gives 0.166, though the three came out in the measured order. From the stack with no layer, which wasn't the check's zero, they were 0.05 V off. The measured values were interpolated or scaled from other doses, and the other elements and quantities are unchecked at this one. No measured shift was compared for Ge. Measured with Sr alone, in other stacks: the most negative of five caps of unknown dose (Kirsch et al., Applied Physics Letters, 2008), whose shifts were 0.25 to 0.6 V in size (Sivasubramani et al., VLSI Symposium 2007).", "limits": "There is no silicon channel, gate metal or fixed charge, and the layer was put at the interface by hand. The potentials have no explicit long-range electrostatics. PET-MAD's energies favour large dipoles more than r²SCAN's do, so it probably exaggerates differences between layers. The slab's free faces can set its gap. The melt's height is fixed by an assumed volume for each oxide, which the added thickness mostly repeats.", "note": "This is one small glass. Its step scatters from glass to glass by 0.6 to 1.2 V, depending on the layer, so only the mean of many is a prediction. A state's shares are as the DFT code divides it among the atoms, and another division would give other shares.", "zero_of_the_shifts": "The blank only adds HfO₂ to HfO₂, which should shift nothing, yet its vacuum step lies 0.21 ± 0.05 V from that of the stack with no layer, for an unknown cause. So the zero of these shifts is unsure by about that much, and those from the blank were mostly more negative than the measured ones.", "threshold_shift_of_all_cells_V": {"mean": -0.44, "standard_error": 0.072, "cells": 128, "mean_from_the_stack_with_no_layer": -0.226}, "r2SCAN": {"vacuum_step_hafnia_less_silica_eV": -1.729, "slab_gap_eV": 3.791, "highest_filled_state_shares": {"O": 0.94, "Si": 0.04, "Hf": 0.0, "Sr": 0.01, "Ge": 0.0}, "lowest_empty_state_shares": {"O": 0.44, "Si": 0.0, "Hf": 0.56, "Sr": 0.0, "Ge": 0.0}, "threshold_shift_V": 0.812, "largest_force_left_eV_per_angstrom": 0.088, "dopants": {"Ge": {"effective_coordination_number": 4.43, "oxygen_bond_angstrom": 1.789, "share_of_its_oxygens_on_Si": 0.11, "share_of_its_oxygens_on_Hf": 0.89}, "Sr": {"effective_coordination_number": 4.45, "oxygen_bond_angstrom": 2.5, "share_of_its_oxygens_on_Si": 0.56, "share_of_its_oxygens_on_Hf": 0.44}}, "Si_O_Si_bridges": 45, "oxygens_on_one_Si": 6, "O_O_bonds": 0}, "structure_from_the_learned_potentials": {"cell_angstrom": [10.5, 10.5, 28.0], "elements": "O Si O O O O O O Si Si O O O Si O O O Si O O Si O O O Si Si O Si Si Si Si O O O O O O Si Si O Si O Si O O O O O Si Si O O O Si O O O Si O O Si O Si O O Si Si O O O O O Hf O O O Hf O O O O O O O O O Hf O Hf O O O O O O O Hf O O O O O Hf O Hf O O O Hf O Hf Hf Hf O O O Hf O Hf Hf O O O Hf Hf O Hf O Hf O O Hf O O O Hf O Hf Hf Hf O Hf O O O Sr Sr Ge Ge O O O O O", "tags": "1100001100011111010100011011000110001000100101011100010010010101011010002121112222112222121221221112211112122222121211112112212221221111121221111111111111", "positions_angstrom": [[0.714, 3.186, 13.361], [0.809, 1.074, 9.47], [7.84, 9.416, 5.794], [8.157, 5.403, 7.583], [1.144, 0.239, 6.04], [3.814, 4.537, 5.781], [7.414, 8.875, 10.19], [6.935, 0.956, 9.765], [5.002, 1.686, 6.316], [2.759, 5.348, 6.744], [5.724, 2.92, 5.57], [4.801, 1.407, 12.252], [5.071, 9.863, 10.448], [4.782, 10.327, 11.953], [6.956, 5.027, 11.712], [4.888, 6.778, 12.49], [7.448, 3.324, 9.091], [8.49, 5.404, 11.462], [1.737, 1.59, 8.162], [3.343, 9.696, 12.274], [8.158, 5.497, 5.955], [0.932, 2.723, 5.842], [3.029, 6.828, 6.162], [9.112, 5.021, 9.998], [8.605, 8.503, 11.218], [9.995, 9.21, 8.846], [9.954, 8.711, 10.369], [1.224, 2.344, 12.097], [6.322, 9.556, 6.36], [4.019, 7.942, 6.778], [8.679, 4.283, 8.633], [5.121, 5.646, 10.146], [8.592, 6.995, 11.651], [1.177, 5.092, 6.642], [6.14, 9.698, 7.978], [0.122, 8.522, 5.798], [1.256, 0.824, 12.76], [4.744, 5.787, 8.64], [5.435, 4.437, 6.025], [9.903, 0.354, 8.896], [5.408, 5.506, 11.75], [5.652, 0.36, 5.699], [0.051, 3.935, 6.42], [4.682, 4.155, 12.392], [9.838, 3.474, 7.815], [5.034, 2.843, 10.159], [8.956, 8.503, 7.834], [1.617, 10.43, 10.388], [1.74, 9.956, 11.964], [6.218, 2.303, 9.2], [4.578, 7.365, 8.214], [5.369, 8.294, 5.946], [9.338, 4.465, 5.466], [7.251, 9.178, 13.664], [8.583, 6.984, 5.555], [2.973, 9.179, 6.687], [0.439, 2.196, 10.627], [1.333, 9.26, 6.644], [5.412, 1.902, 7.861], [2.696, 2.765, 11.573], [9.041, 8.372, 6.212], [5.818, 9.801, 13.13], [1.845, 1.586, 6.543], [8.435, 9.445, 12.565], [5.596, 4.886, 7.587], [4.299, 2.809, 11.598], [6.409, 9.946, 9.539], [3.397, 1.702, 6.133], [1.106, 8.777, 12.83], [3.217, 5.222, 8.326], [0.969, 8.95, 8.201], [6.674, 5.241, 5.326], [6.523, 7.71, 22.248], [1.492, 9.218, 18.768], [10.48, 5.971, 22.621], [0.866, 2.368, 18.694], [8.164, 9.43, 17.25], [8.546, 2.912, 18.833], [2.421, 9.468, 22.668], [5.226, 9.459, 22.617], [2.74, 4.212, 20.844], [0.02, 4.223, 20.658], [6.714, 9.295, 18.682], [5.205, 2.501, 18.948], [2.422, 5.962, 22.662], [7.996, 0.713, 20.857], [6.522, 0.71, 22.244], [7.668, 9.464, 22.674], [8.366, 2.354, 16.708], [0.027, 0.714, 20.661], [7.195, 7.627, 13.968], [10.472, 2.475, 22.612], [2.746, 0.712, 20.853], [4.313, 7.538, 17.012], [5.277, 7.704, 20.659], [7.998, 7.717, 20.863], [3.014, 9.362, 17.193], [3.952, 6.167, 19.034], [7.423, 10.0, 15.052], [5.269, 4.209, 20.652], [2.416, 2.466, 22.663], [4.155, 9.439, 18.99], [5.514, 0.52, 18.619], [9.765, 8.323, 16.728], [5.366, 0.412, 15.396], [0.028, 7.728, 20.668], [6.842, 0.815, 17.042], [7.992, 4.218, 20.851], [3.86, 5.961, 21.135], [7.663, 2.464, 22.663], [9.11, 5.967, 21.147], [1.272, 4.216, 22.241], [0.055, 4.177, 18.472], [5.275, 0.706, 20.656], [9.376, 9.462, 18.973], [5.225, 5.955, 22.613], [5.637, 7.504, 18.531], [5.952, 5.55, 15.07], [0.231, 7.605, 18.346], [5.116, 4.002, 15.828], [5.221, 2.462, 22.61], [1.539, 0.131, 16.68], [6.692, 3.617, 16.991], [1.278, 7.717, 22.251], [1.273, 0.716, 22.246], [6.597, 5.809, 18.751], [3.862, 9.463, 21.14], [7.668, 5.96, 22.672], [9.106, 2.468, 21.138], [3.471, 4.85, 16.509], [10.478, 9.475, 22.632], [3.856, 2.463, 21.133], [4.279, 0.598, 17.096], [9.308, 4.698, 12.609], [7.082, 7.656, 16.768], [9.673, 4.055, 14.4], [8.786, 5.678, 15.245], [6.518, 4.211, 22.24], [0.445, 0.44, 18.381], [9.114, 9.467, 21.152], [2.747, 7.715, 20.856], [6.666, 3.914, 19.025], [8.434, 2.59, 14.75], [9.492, 5.969, 19.002], [1.402, 5.664, 18.268], [0.142, 10.089, 14.76], [3.318, 7.666, 13.861], [7.335, 6.583, 15.367], [2.994, 6.227, 17.518], [9.976, 3.66, 16.586], [1.889, 7.552, 16.827], [9.436, 0.641, 16.944], [5.009, 2.262, 14.921], [3.914, 9.573, 15.222]]}, "structure_after_r2SCAN": {"cell_angstrom": [10.5, 10.5, 28.0], "elements": "O Si O O O O O O Si Si O O O Si O O O Si O O Si O O O Si Si O Si Si Si Si O O O O O O Si Si O Si O Si O O O O O Si Si O O O Si O O O Si O O Si O Si O O Si Si O O O O O Hf O O O Hf O O O O O O O O O Hf O Hf O O O O O O O Hf O O O O O Hf O Hf O O O Hf O Hf Hf Hf O O O Hf O Hf Hf O O O Hf Hf O Hf O Hf O O Hf O O O Hf O Hf Hf Hf O Hf O O O Sr Sr Ge Ge O O O O O", "tags": "1100001100011111010100011011000110001000100101011100010010010101011010002121112222112222121221221112211112122222121211112112212221221111121221111111111111", "positions_angstrom": [[0.858, 3.256, 13.293], [0.81, 1.082, 9.455], [7.84, 9.416, 5.794], [8.157, 5.403, 7.583], [1.144, 0.239, 6.04], [3.814, 4.537, 5.781], [7.457, 8.836, 10.166], [6.927, 0.929, 9.773], [5.002, 1.686, 6.316], [2.759, 5.348, 6.744], [5.724, 2.92, 5.57], [4.872, 1.336, 12.156], [5.086, 9.756, 10.414], [4.801, 10.256, 11.906], [6.943, 5.072, 11.663], [4.814, 6.712, 12.528], [7.448, 3.324, 9.091], [8.494, 5.367, 11.442], [1.737, 1.59, 8.162], [3.346, 9.686, 12.243], [8.158, 5.497, 5.955], [0.932, 2.723, 5.842], [3.029, 6.828, 6.162], [9.132, 5.016, 9.982], [8.654, 8.449, 11.184], [9.995, 9.21, 8.846], [10.001, 8.69, 10.355], [1.285, 2.352, 12.042], [6.322, 9.556, 6.36], [4.019, 7.942, 6.778], [8.679, 4.283, 8.633], [5.063, 5.636, 10.161], [8.694, 6.949, 11.641], [1.177, 5.092, 6.642], [6.14, 9.698, 7.978], [0.122, 8.522, 5.798], [1.278, 0.84, 12.724], [4.744, 5.787, 8.64], [5.435, 4.437, 6.025], [9.903, 0.354, 8.896], [5.384, 5.478, 11.757], [5.652, 0.36, 5.699], [0.051, 3.935, 6.42], [4.734, 4.078, 12.425], [9.838, 3.474, 7.815], [5.077, 2.869, 10.14], [8.956, 8.503, 7.834], [1.635, 10.443, 10.353], [1.756, 9.973, 11.922], [6.237, 2.285, 9.189], [4.578, 7.365, 8.214], [5.369, 8.294, 5.946], [9.338, 4.465, 5.466], [7.279, 9.056, 13.576], [8.583, 6.984, 5.555], [2.973, 9.179, 6.687], [0.455, 2.211, 10.605], [1.333, 9.26, 6.644], [5.412, 1.902, 7.861], [2.761, 2.698, 11.49], [9.041, 8.372, 6.212], [5.859, 9.715, 13.057], [1.845, 1.586, 6.543], [8.481, 9.395, 12.523], [5.596, 4.886, 7.587], [4.358, 2.756, 11.57], [6.434, 9.909, 9.533], [3.397, 1.702, 6.133], [1.082, 8.789, 12.747], [3.217, 5.222, 8.326], [0.969, 8.95, 8.201], [6.674, 5.241, 5.326], [6.606, 7.491, 22.084], [1.559, 9.003, 18.598], [10.562, 5.752, 22.458], [0.928, 2.157, 18.526], [8.213, 9.244, 17.129], [8.598, 2.74, 18.652], [2.504, 9.248, 22.505], [5.309, 9.24, 22.454], [2.822, 3.993, 20.681], [0.103, 4.004, 20.494], [6.772, 9.1, 18.548], [5.248, 2.29, 18.81], [2.505, 5.743, 22.499], [8.078, 0.494, 20.693], [6.604, 0.492, 22.081], [7.75, 9.245, 22.511], [8.395, 2.172, 16.569], [0.109, 0.495, 20.498], [7.251, 7.502, 13.84], [10.554, 2.256, 22.448], [2.828, 0.493, 20.69], [4.376, 7.347, 16.851], [5.359, 7.485, 20.496], [8.081, 7.498, 20.7], [3.067, 9.164, 17.038], [4.02, 5.944, 18.856], [7.471, 9.837, 14.977], [5.352, 3.99, 20.488], [2.498, 2.248, 22.5], [4.221, 9.214, 18.832], [5.559, 0.323, 18.466], [9.82, 8.159, 16.571], [5.404, 0.213, 15.277], [0.111, 7.509, 20.505], [6.892, 0.647, 16.929], [8.075, 3.999, 20.688], [3.943, 5.742, 20.971], [7.746, 2.245, 22.499], [9.193, 5.748, 20.984], [1.355, 3.997, 22.078], [0.134, 3.976, 18.31], [5.358, 0.487, 20.493], [9.449, 9.256, 18.823], [5.308, 5.736, 22.45], [5.7, 7.311, 18.373], [6.16, 5.318, 14.857], [0.304, 7.393, 18.151], [5.192, 3.827, 15.554], [5.303, 2.243, 22.447], [1.574, -0.075, 16.513], [6.696, 3.419, 16.815], [1.36, 7.498, 22.088], [1.355, 0.497, 22.082], [6.679, 5.624, 18.618], [3.944, 9.244, 20.976], [7.75, 5.741, 22.509], [9.188, 2.248, 20.974], [3.581, 4.689, 16.273], [10.56, 9.256, 22.469], [3.939, 2.244, 20.97], [4.306, 0.399, 16.96], [9.258, 4.561, 12.56], [7.137, 7.473, 16.626], [9.733, 3.924, 14.326], [8.948, 5.608, 15.154], [6.6, 3.992, 22.076], [0.503, 0.234, 18.215], [9.197, 9.248, 20.988], [2.829, 7.496, 20.693], [6.709, 3.727, 18.849], [8.538, 2.399, 14.609], [9.584, 5.766, 18.835], [1.49, 5.44, 18.062], [0.073, 10.049, 14.637], [3.115, 7.554, 13.768], [7.447, 6.434, 15.218], [3.08, 6.028, 17.324], [10.014, 3.492, 16.444], [1.946, 7.338, 16.626], [9.474, 0.47, 16.814], [5.071, 2.038, 14.759], [3.959, 9.37, 15.087]]}, "run_times": ["melt and quench of 2 cells with the learned potential PET-MAD, 64 runs (154 atoms): 1,842 to 5,367 s each on 4 vCPUs (AMD EPYC, Intel Xeon).", "r²SCAN relaxation, 128 runs (154 atoms): 109 to 813 s each on 16 vCPUs (AMD EPYC, Intel Xeon).", "HSE06 single point, 4 runs (154 atoms): 447 to 645 s each on 16 vCPUs (AMD EPYC)."]}